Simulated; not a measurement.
{"formula": "MgTiSiO5", "space_group": "Cc", "property": "effective masses", "method": {"name": "r²SCAN without spin–orbit coupling or phonons, as the bare bands' conductivity masses, averaged over each edge's carriers at 300 K", "program": "The DFT code and BoltzTraP2 26.3.1"}, "notes": ["A carrier's mass is the harmonic mean over directions.", "The distance to the next band is the least at one k-point, among the states within 0.1 eV of the edge.", "Coordinates of k are in the reciprocal axes of the conventional cell.", "The remaining notes are on the crystal's structure and ground state.", "In a wide-gap oxide of Ti, V, Nb, Ta, Mo or W, the gap in r²SCAN is typically 0 to 15% below the measured edge of absorption, by our tests."], "caution": "Some of these results are doubtful; see the notes after them.", "structure": {"cell": {"a": 6.817, "b": 8.139, "c": 7.076, "beta": 115.12}, "sites": [["Mg", "4a", 0, 0.1771, 0], ["Ti", "4a", 0.0668, 0.5108, 0.3018], ["Si", "4a", 0.0835, 0.1583, 0.5641], ["O", "4a", 0.0221, 0.2549, 0.7336], ["O", "4a", 0.0647, 0.4149, 0.0656], ["O", "4a", 0.1728, 0.2883, 0.4447], ["O", "4a", 0.2486, 0.0078, 0.681], ["O", "4a", 0.3795, 0.447, 0.901]], "relaxed_in": "r²SCAN", "starting_structure": "a calculated one from the Alexandria database"}, "values": {"electron_mass_mₑ": 3.1, "electron_masses_by_direction_mₑ": {"at 10° from c": 1.4, "at 10° from the normal to the bc plane": 8.0, "along b": 9.4}, "electron_density_of_states_mass_mₑ": 4.2, "effective_density_of_conduction_states_at_300_K_per_cm3": 2.1e+20, "conduction_bottom_at": "Γ", "distance_to_the_next_conduction_band_eV": 0.08, "hole_mass_mₑ": 5.0, "hole_masses_by_direction_mₑ": {"normal to the bc plane": 2.7, "along c": 8.1, "along b": 10}, "hole_density_of_states_mass_mₑ": 11, "effective_density_of_valence_states_at_300_K_per_cm3": 9e+20, "valence_top_at": "near k = (0.31, 0.06, −0.01)", "distance_to_the_next_valence_band_eV": 0.0}, "ground_state": {"method": "r²SCAN", "program": "dft", "energy_above_hull_meV_per_atom": 62, "magnetic_order": "none"}, "notes_on_the_results": {"notes": ["The remaining notes are on the crystal's structure and ground state.", "The crystal's relaxation moved far from the starting structure."], "on_the_method": {"known_error": "We have no test on bands as narrow as its electrons' and holes', whose masses depend strongly on the functional, and whose real carriers often hop as small polarons."}}, "run_times": {"this_property": ["r²SCAN single point with band energies, 5 runs (16 atoms, 63 k-points): from 11 s (bands at 89 k-points) to 27 s (bands at 320 k-points) on 16 vCPUs (AMD EPYC), summing to 1.8 min.", "r²SCAN single point with band energies (16 atoms, 63 k-points, bands at 1 k-point): 19 s on 4 vCPUs (AMD EPYC).", "BoltzTraP2, band interpolation and Boltzmann transport (16 atoms, 8 bands, 614 irreducible k-points): 14 s on 4 vCPUs (AMD EPYC).", "Together these used 32 vCPU-minutes."]}}